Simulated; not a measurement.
{"formula": "Na2ScInBr6", "space_group": "R3", "property": "Bader charges", "method": {"name": "r²SCAN+rVV10, with Bader's analysis of the density", "program": "our DFT code", "known_error": "In our tests on over 100 crystals, our DFT code's and VASP's mean charges of an element differed by 0.01 e in the median, and by about 0.3 e at most, in perchlorates, where our DFT code's match a calculation with all the electrons."}, "notes": ["A Bader charge is not an oxidation state: in a salt it's usually smaller, and in an alloy it also counts how the atoms share the space.", "Our own script averages the atoms' charges, and gives any maximum of the density on a bond between two like atoms of a non-metal or metalloid to those atoms.", "The remaining notes are on the crystal's structure and ground state.", "The gap of a halide in r²SCAN+rVV10 is typically 25 to 35% too narrow, by our tests."], "structure": {"cell": {"a": 7.281, "c": 20.045}, "sites": [["Na", "3a", 0, 0, 0], ["Na", "3a", 0, 0, 0.4803], ["Sc", "3a", 0, 0, 0.6706], ["In", "3a", 0, 0, 0.1894], ["Br", "9b", -0.0005, 0.3041, 0.7426], ["Br", "9b", 0.0395, 0.7326, 0.5879]], "relaxed_in": "r²SCAN+rVV10", "starting_structure": "a calculated one from the Alexandria database"}, "values": {"mean_charges_e": {"Na": 0.88, "Sc": 1.93, "In": 0.75, "Br": -0.74}, "mean_basin_volumes_Å3": {"Na": 9.6, "Sc": 10.5, "In": 31.1, "Br": 40.5}}, "ground_state": {"method": "r²SCAN+rVV10", "program": "our DFT code", "energy_above_hull_meV_per_atom": 38, "magnetic_order": "none"}, "run_times": {"this_property": ["Our DFT code, r²SCAN+rVV10 single point with Bader charges (10 atoms, 5×5×5 k-mesh): 45 s on 4 vCPUs (Intel Xeon)."]}}